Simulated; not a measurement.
{"formula": "Ca4NpN4", "space_group": "C2/m", "property": "Mössbauer parameters", "of": {"nucleus": "237Np"}, "method": {"name": "r²SCAN", "program": "dft", "known_error": "In our tests its isomer shifts missed 6 measured ones by 6 mm/s on average, of a range of 92."}, "notes": ["The parameters are for atoms at rest. They are calculated with harder PAW data than usual. Velocities are for the γ ray of 59.54 keV. The coupling is eQVzz, for the ground level's tabulated quadrupole moment Q of +3886 mb (Stone, IAEA, INDC(NDS)-0833, 2021).", "The isomer shift is against NpAl₂, from the density at the nucleus by a straight line that is fitted to the measured shifts of 6 sites. So few sites, of which only one is in a metal, make the known error itself unsure. The one of Np(VI) was missed by 16 mm/s when it was left out of the fit. We haven't compared this nucleus's calculated couplings with measured ones.", "Spin–orbit coupling is left out, which can move the gradients at and beside Np. In our tests it moved some heavy elements' by next to nothing, and Bi's in Bi₂Se₃ by over half.", "The gradients are those of the magnetic state, whose order, uneven filling of the orbitals or slight distortion can give a site a gradient or an asymmetry that the structure's symmetry forbids.", "The remaining notes are on the crystal's structure and ground state.", "A partly filled 5f shell has several states in r²SCAN, and a calculation can end in one that is up to 0.1 eV per atom above the lowest, with another gap and another ranking of the magnetic orders.", "The ground state's moments on neptunium are the spins alone, without the orbital moments that spin–orbit coupling brings. The real moments on neptunium, and their order, may be quite different, or they may vanish.", "r²SCAN puts the filled 5f levels of neptunium too high and the empty ones too low, so the real gap may be much wider than r²SCAN's.", "r²SCAN can choose the wrong magnetic order, or give one to a crystal that really has none."], "caution": "The crystal's structure or ground state is in some doubt; see the notes after the results.", "values": {"sites": {"Np": {"isomer_shift_mm_per_s": -37, "quadrupole_coupling_mm_per_s": null}}}, "structure": {"cell": {"a": 11.698, "b": 3.53, "c": 8.628, "beta": 121.26}, "sites": [["Ca", "4i", 0.2021, 0, 0.8082], ["Ca", "4i", 0.3899, 0, 0.61], ["Np", "2a", 0, 0, 0], ["N", "4i", 0.1796, 0, 0.2666], ["N", "4i", 0.4158, 0, 0.0865]], "relaxed_in": "r²SCAN", "starting_structure": "a calculated one from the Alexandria database"}, "ground_state": {"method": "r²SCAN", "program": "dft", "energy_above_hull_meV_per_atom": 24, "magnetic_order": "antiferromagnetic"}, "notes_on_the_results": {"notes": ["At Np the calculation gives a quadrupole coupling eQVzz of −61.54 mm/s, from Vzz = −31.4 along b and η = 0.24, with Vzz in 10²¹ V/m².", "No quadrupole coupling is given as a value, since the f shell may be partly filled, and this calculation can't be relied on for which of its orbitals are filled.", "No hyperfine field is given, since at Np it usually comes mostly from the 5f electrons' orbital moment, which needs spin–orbit coupling.", "The remaining notes are on the crystal's structure and ground state.", "The ground state's band edges weren't searched for again with spin–orbit coupling, so its gap with that may be too wide."]}, "run_times": {"this_property": ["r²SCAN single point with electric field gradients (36 atoms, 80 k-points, spin-polarised, 800 eV cutoff): 4.7 min on 16 vCPUs (Intel Xeon)."]}}